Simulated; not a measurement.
{"property": "adsorption energy", "adsorbate": "Hf(OiPr)4", "adsorbate_name": "tetraisopropoxohafnium", "adsorbate_formula": "C12H28HfO4", "surface": "bare W(110)", "series": ["Adsorption of compounds of Hf on bare W(110), changing the ligands", "Adsorption of Hf(OiPr)4 on the close-packed faces of bare metals, changing the metal", "Adsorption of Hf(OiPr)4 on the metals, nitrides and oxides that meet in selective deposition, changing the surface"], "definition": "The energy of the slab with one adsorbate, less those of the relaxed clean slab and the free adsorbate, so that a negative one means binding. It has no zero-point, thermal or spin–orbit term.", "method": "Plane-wave PAW DFT, with a dipole correction and Gaussian smearing of 0.2 eV, extrapolated to none. r²SCAN+rVV10 relaxed the slabs at a cutoff of 570 eV with a shifted 2×2 mesh, and their energies are single points with a shifted 3×3 mesh. rev-vdW-DF2 and vdW-DF2 each relaxed the lowest structure and its references again, with no search of its own (so a looser form may be lower in it) and with the slab scaled to its own lattice, at 510 eV (570 for vdW-DF2). The free adsorbate is in a box, at Γ with 0.01 eV of smearing, relaxed from a conformer that the learned potential OrbMol chose. The DFT code's cutoffs are the middle of a smooth edge, and its single points have its search for lower electronic states. The slab's runs have no spin.", "slab": "The slab was cut from the bulk crystal, with 4 atomic layers. The lowest 2 are held at the bulk's places. Its pattern was then repeated in a wider cell. Its cell has 84 W, and one adsorbate on one side, which is 0.67 per nm².", "search": "The learned potential PET-MAD with D3 and another learned potential proposed poses from 240 starts and 48 further moves. DFT took a few steps in 10 trials, and went on to relax 3. The search was for the whole molecule, and didn't look for its reactions, whose products may lie much lower. Starts were put in contact, so a barrier may lie between the gas and a structure here.", "known_errors": "Against 16 measured energies of NH₃ and small organic molecules on Cu, Ag, Au and Pt, r²SCAN+rVV10 failed our check. It missed them by 0.22 eV on average (31% of their mean), always binding too strongly, and changes between like cases by 0.22 eV (42%). The other methods' errors in the energies were 11% in rev-vdW-DF2, 34% in vdW-DF2 and 55% in RPBE (4 cases). None of those adsorbates had Hf. Against the RPA on its own structures, on Cu, Ru, Mo and TiN, r²SCAN+rVV10 bound molecules more strongly by 0.42 eV on average (44%, in 38 cases), and atoms and radicals by 0.45 eV (12%, in 17). rev-vdW-DF2 did so by 21% and 13%. In 70 random cases, two searches that were at least as thorough as this one differed by over 0.05 eV in five (by up to 1.2 eV, or about 50%), and in a sixth only one of them found a minimum with the molecule whole. So a lower structure is missed in a few per cent or more. In 25 cases, 1.3 to 2 times the area moved the energy by 0.02 eV on average (1%), and 0.19 at most. On ten metallic faces two more held layers moved CO's and O's energies by 0.06 eV on average (2%), and by 0.13 at most.", "notes": ["The energies count from a single molecule, but its vapour can be largely dimers or larger clusters, from which it would bind less strongly."], "adsorption_energy_eV": {"r²SCAN+rVV10": -3.99, "rev-vdW-DF2": -3.4, "vdW-DF2": -2.2}, "agreement": "The 3 functionals agree on the sign. They span 1.79 eV, or 45% of r²SCAN+rVV10's value.", "log10_of_the_desorption_rate_per_s": {"about": "Only an estimate, which takes the binding energy for the barrier. Its prefactor of 1e16 per second is assumed, and could be off by two or three powers of ten. Each 0.1 eV of error in the energy is about another, and r²SCAN+rVV10 mostly binds too strongly, so the true rate is probably higher, and may lie outside the range. A reaction may come first.", "150 °C": {"r²SCAN+rVV10": -32, "range_over_the_functionals": [-32, -10]}, "300 °C": {"r²SCAN+rVV10": -19, "range_over_the_functionals": [-19, -3]}}, "in_r²SCAN+rVV10": {"geometry": {"about": "A bond here is a distance within 0.4 Å of the sum of two covalent radii, or 0.3 Å with H.", "binding": "Its Hf is bonded to 1 W of the surface; 3 of its O are each bonded to 1 W of the surface.", "bonds_to_the_surface": {"adsorbate Hf (which had bonds to 4 O) to surface W": {"ang": [2.77], "bond_index_ICOBI": [0.61]}, "adsorbate O (which had bonds to 1 C and 1 Hf) to surface W": {"ang": [2.08, 2.08, 2.16], "bond_index_ICOBI": [0.46, 0.47, 0.4]}}, "height_of_its_lowest_O_over_the_outermost_W_ang": 2.18, "its_most_changed_bonds_free_and_adsorbed_ang": {"Hf–O": [[1.92, 2.157], [1.919, 2.153], [1.922, 2.093], [1.92, 1.928]], "C–O": [[1.404, 1.441], [1.404, 1.439], [1.405, 1.44], [1.404, 1.412]], "C–H": [[1.099, 1.116], [1.091, 1.106], [1.093, 1.104], [1.092, 1.102]]}, "largest_move_in_the_slab_but_for_H_ang": {"W": 0.19}, "shortest_distance_to_its_periodic_images_ang": 4.09}, "parts_of_the_energy_eV": {"straining_the_slab": 0.57, "straining_the_adsorbate": 3.4, "between_its_periodic_images_without_the_slab": -0.03, "joining_the_two_in_those_shapes": -7.93}, "rVV10's_term_within_the_whole_eV": -1.58, "bader_charges_e": {"net_on_the_adsorbate's_atoms": -0.55, "at_its_closest_bonds_before_and_after": {"adsorbate Hf (which had bonds to 4 O)": [2.64, 2.21], "adsorbate O (which had bonds to 1 C and 1 Hf)": [-1.27, -1.22], "surface W": [-0.06, -0.32]}}, "dipole_of_the_free_adsorbate_debye": 0.11, "work_function_clean_and_covered_eV": [4.99, 3.44], "d_band_centre_of_the_clean_site_from_the_fermi_level_eV": {"W": 0.01}, "other_relaxed_structures": [{"binding": "3 of its O are each bonded to 1 W of the surface.", "closest_bonds": ["adsorbate O (which had bonds to 1 C and 1 Hf) to surface W, 2.20 Å", "adsorbate O (which had bonds to 1 C and 1 Hf) to surface W, 2.22 Å"], "energy_from_the_same_zero_eV": -3.74}], "structure": {"about": "In Å, from the slab's nearest atom, with z along the outward normal.", "cell_ang": [[12.938, 0.0, 0.0], [-5.986, 11.47, 0.0], [0.0, 0.0, 31.0]], "adsorbate": ["Hf -1.78 1.06 2.31", "C 0.55 -0.07 4.41", "C 0.81 -0.71 3.05", "C 0.52 -2.19 3.07", "O -0.03 -0.06 2.08", "H 1.21 -0.51 5.16", "H -0.48 -0.25 4.73", "H 0.73 1.00 4.38", "H 1.85 -0.52 2.74", "H -0.54 -2.38 3.20", "H 1.09 -2.69 3.86", "H 0.86 -2.67 2.13", "C -4.29 3.59 3.90", "C -3.20 2.87 4.67", "C -3.74 2.22 5.93", "O -2.59 1.89 3.85", "H -3.89 4.07 3.00", "H -4.76 4.37 4.51", "H -5.07 2.89 3.57", "H -2.43 3.59 4.95", "H -2.96 1.65 6.43", "H -4.57 1.55 5.70", "H -4.10 2.99 6.63", "C -3.16 -2.88 3.48", "C -3.71 -1.60 2.89", "C -4.39 -0.72 3.91", "O -2.68 -0.89 2.18", "H -2.47 -2.66 4.30", "H -2.64 -3.47 2.72", "H -3.98 -3.49 3.87", "H -4.49 -1.88 2.14", "H -3.69 -0.41 4.68", "H -4.81 0.18 3.43", "H -5.21 -1.27 4.38", "C -0.48 4.88 3.18", "C 0.13 3.50 3.23", "C 1.64 3.53 3.24", "O -0.36 2.67 2.15", "H -1.57 4.84 3.07", "H -0.06 5.46 2.34", "H -0.24 5.44 4.08", "H -0.23 3.00 4.14", "H 2.00 4.01 4.15", "H 2.02 4.13 2.40", "H 2.07 2.53 3.17"], "nearest_atoms_of_the_slab": ["W 0.00 0.00 0.00", "W -0.28 2.79 0.07", "W -2.60 -1.03 0.03", "W -5.09 -2.14 -0.11", "W 0.16 -2.73 -0.13", "W -0.45 5.51 -0.11", "W 2.27 3.86 -0.12", "W -2.83 1.72 -0.18", "W -2.36 -3.79 -0.13", "W 2.69 -1.61 -0.16", "W -2.97 4.42 -0.13", "W 2.49 1.12 -0.15", "W 2.86 -4.34 -0.12", "W -5.29 0.60 -0.12", "W 2.07 6.60 -0.13", "W -5.46 3.32 -0.14", "W 0.33 -5.43 -0.12", "W -0.62 8.23 -0.11", "W 4.78 4.96 -0.12"]}}, "as_the_other_functionals_relaxed_it": {"rev-vdW-DF2": {"lattice_longer_by_percent": 0.3, "bond_from_its_Hf_to_W_ang": 2.81}, "vdW-DF2": {"lattice_longer_by_percent": 2.7, "bond_from_its_Hf_to_W_ang": 2.9}}, "orbital_levels_from_the_vacuum_eV": {"about": "An empty level within 1.2 eV of the vacuum is left out.", "r²SCAN+rVV10": {"free_adsorbate": {"highest_filled": -6.18}}}, "runs_below": "They are those on the slab with its adsorbate, and any that ran out of memory. The references' had like inputs, and are left out with their warnings. The first steps were stopped after six on purpose, which the DFT code can call a failure.", "run_times": ["relaxations with a learned potential, and not DFT (129 atoms): 54 s on one shared H100.", "search for poses with the learned potential PET-MAD-S 1.6.0 and D3 (129 atoms): 2,392 s on 16 vCPUs (AMD EPYC).", "r²SCAN+rVV10 first steps from several poses in the DFT code, 3 runs (129 atoms): 2,366 to 3,349 s each on 8 vCPUs (AMD EPYC, Intel Xeon).", "r²SCAN+rVV10 relaxation, 3 runs (129 atoms): 1,806 to 2,655 s each on 8 vCPUs (AMD EPYC).", "run in the DFT code that needed more memory: 745 s on 16 vCPUs (AMD EPYC).", "r²SCAN+rVV10 single point (129 atoms): 710 s on 32 vCPUs (AMD EPYC).", "r²SCAN+rVV10 single point, 2 runs (129 atoms): 578 to 590 s each on 16 vCPUs (AMD EPYC).", "rev-vdW-DF2 relaxation (129 atoms): 1,497 s on 8 vCPUs (AMD EPYC).", "rev-vdW-DF2 single point (129 atoms): 203 s on 16 vCPUs (AMD EPYC).", "run in the DFT code that needed more memory: 180 s on 8 vCPUs (AMD EPYC).", "vdW-DF2 relaxation (129 atoms): 1,141 s on 16 vCPUs (AMD EPYC).", "vdW-DF2 single point (129 atoms): 228 s on 16 vCPUs (AMD EPYC)."]}